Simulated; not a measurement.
{"formula": "MgPd5Si", "space_group": "P4/mmm", "property": "orbital make-up of the electronic states", "method": {"name": "r²SCAN, with Löwdin's projections of the states", "program": "our DFT code", "known_error": "In our tests on 61 crystals, our DFT code and VASP agreed within 0.05 eV on a centre and 1 point on a share nine times in ten, but another choice of orbitals often changes a share by 10 to 60% of itself, and typically moves a centre by 0.1 eV, or by 0.3 for an early metal's d and 0.7 for a metal's p."}, "notes": ["Our DFT code projects the states on free atoms' orbitals, made orthogonal by Löwdin's method, and our own script averages over energy, so counts and shares are approximate.", "A shell's centre is the mean energy of the middle 80% of its filled states, over all its element's atoms, and its marks are the means around their 10% and 90% points. Its count includes its share of the bonds, so a formally empty shell has one too.", "Energies are from the Fermi level, and states are counted down to −12 eV, or −17 for Si 3p. A shell may have gaps between its marks, so its centre is a mean and needn't be a level. Weight in a distant band can pull a mark far out, and the centre too.", "Densities of states are of both spins, and are converged to about 5%, except beside narrow peaks and in dips. Those at the Fermi level are averaged over about 0.1 eV, so beside a steep edge they take in its tail.", "The rest of the states lies in shells that aren't named, such as most elements' outer s, or in no orbital, as between the atoms. Most metals' empty p shells aren't projected on, so their neighbours' counts and shares take in part of that weight."], "structure": {"cell": {"a": 3.953, "c": 6.835}, "sites": [["Mg", "1a", 0, 0, 0], ["Pd", "1c", 0.5, 0.5, 0], ["Pd", "4i", 0, 0.5, 0.2933], ["Si", "1d", 0.5, 0.5, 0.5]], "relaxed_in": "r²SCAN", "starting_structure": "a calculated one, made by putting other elements into a structure from the Materials Project or the Crystallography Open Database and relaxing it with the learned potential PET-OMat"}, "values": {"filled_shells": {"Pd 4d": {"electrons_per_atom": 9.4, "centre_eV": -2.73, "lower_mark_eV": -4.7, "upper_mark_eV": -1.0}, "Si 3p": {"electrons_per_atom": 2.6, "centre_eV": -4.16, "lower_mark_eV": -5.8, "upper_mark_eV": -0.7}}, "states_at_the_fermi_level_per_eV_per_atom": 0.31, "mean_states_per_eV_per_atom_in_ranges_from_the_fermi_level": {"−1.5 to 0 eV": 1.06, "−0.3 to 0 eV": 0.47, "0 to 0.3 eV": 0.34, "0 to 1.5 eV": 0.21}, "shares_at_the_fermi_level_percent": {"Pd 4d": 44, "Si 3p": 17, "the rest": 39}, "states_at_the_fermi_level_per_eV_per_atom_of_its_element": {"Pd 4d": 0.19, "Si 3p": 0.37}}, "ground_state": {"method": "r²SCAN", "program": "our DFT code", "energy_above_hull_meV_per_atom": 0, "magnetic_order": "none"}, "notes_on_the_results": {"notes": ["Within 1.5 eV of the Fermi level the density of states, per eV and atom and averaged over about 0.1 eV, is highest (2.17) at the lower end of that range. Within 1.5 eV of the Fermi level it is lowest (0.14) at +1.05 eV."]}, "run_times": {"this_property": ["Our DFT code, r²SCAN single point with density of states (7 atoms, 405 k-points, 2,890-point k-mesh for the density of states): 29 s on 4 vCPUs (AMD EPYC)."]}}